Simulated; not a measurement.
{"formula": "C9H9NO5S", "space_group": "P-1", "property": "relaxed structure and formation energy", "method": {"name": "r²SCAN+rVV10", "program": "dft", "known_error": "On molecular and organic crystals with hydrogen in our tests, none with a Hubbard U, it put 14 formation energies 0.1 eV per atom below their measured enthalpies, and made volumes 5% too small, on average. Its competing phases and elements may have used any of our builds. Put on one zero, their energies agreed within 0.13 meV per atom in nine of ten, but about one magnetic run in fifty ended in another state."}, "notes": ["The hull is built from a list of measured and predicted phases of these elements, in the same method. Most of those were relaxed by a learned potential and then loosely by DFT, which in a few left the potential's cell as it was.", "The formation energy leaves out zero-point energy, which matters with so much hydrogen, and in our tests those of compounds rich in N–H bonds lay 0.06 to 0.19 eV per atom below their measured enthalpies.", "The cohesive energy is relative to free atoms, and not to free molecules.", "An organic compound can lie far above the hull and still keep, since its bonds change only over high barriers.", "The groups are judged by their atoms' distances, and leave out bonds to metals.", "A label such as C1 counts that element's sites, in the structure's order.", "The formation energy is relative to graphite, H₂ molecules, O₂ molecules, N₂ molecules and orthorhombic S₈.", "Our list of phases has no other structure of this formula, so none was compared.", "In a crystal of molecules, the gap in r²SCAN+rVV10 was typically 35 to 45% narrower than by G₀W₀ in our tests."], "structure": {"cell": {"a": 7.374, "b": 8.368, "c": 8.37, "alpha": 113.36, "beta": 96.08, "gamma": 97.83}, "sites": [["C", "2i", 0.0634, 0.1808, 0.2728], ["C", "2i", 0.1419, 0.145, 0.411], ["C", "2i", 0.201, 0.4851, 0.4249], ["C", "2i", 0.2281, 0.657, 0.43], ["C", "2i", 0.2509, 0.2814, 0.5582], ["C", "2i", 0.2847, 0.4558, 0.569], ["C", "2i", 0.3397, 0.7955, 0.5735], ["C", "2i", 0.3987, 0.6008, 0.7145], ["C", "2i", 0.4256, 0.767, 0.7157], ["H", "2i", 0.0278, 0.9201, 0.8439], ["H", "2i", 0.0311, 0.363, 0.1771], ["H", "2i", 0.1139, 0.0098, 0.3982], ["H", "2i", 0.2227, 0.2541, 0.9434], ["H", "2i", 0.3134, 0.2574, 0.6677], ["H", "2i", 0.3802, 0.1569, 0.88], ["H", "2i", 0.3617, 0.9269, 0.5757], ["H", "2i", 0.4647, 0.5771, 0.8229], ["H", "2i", 0.5154, 0.8777, 0.826], ["O", "2i", 0.1063, 0.7404, 0.0369], ["O", "2i", 0.1314, 0.6829, 0.2952], ["O", "2i", 0.2578, 0.1395, 0.9101], ["O", "2i", 0.2804, 0.5137, 0.0463], ["O", "2i", 0.4095, 0.8266, 0.2254], ["N", "2i", 0.0934, 0.3449, 0.2833], ["S", "2i", 0.2439, 0.6903, 0.1347]], "relaxed_in": "r²SCAN+rVV10", "before_relaxation": {"source": "a measured one from the Crystallography Open Database", "space_group": "P-1", "cell": {"a": 7.572, "b": 8.475, "c": 8.567, "alpha": 111.6, "beta": 97.05, "gamma": 99.53}, "sites": [["C", "2i", 0.0512, 0.1829, 0.2609], ["C", "2i", 0.1257, 0.1413, 0.3932], ["C", "2i", 0.1943, 0.4805, 0.4152], ["C", "2i", 0.2276, 0.6521, 0.4242], ["C", "2i", 0.2335, 0.2693, 0.5371], ["C", "2i", 0.2723, 0.4446, 0.5534], ["C", "2i", 0.3382, 0.7841, 0.5663], ["C", "2i", 0.3847, 0.5841, 0.6988], ["C", "2i", 0.4167, 0.7487, 0.7037], ["H", "2i", 0.02, 0.9, 0.84], ["H", "2i", 0.045, 0.366, 0.193], ["H", "2i", 0.096, 0.025, 0.38], ["H", "2i", 0.243, 0.241, 0.933], ["H", "2i", 0.282, 0.246, 0.627], ["H", "2i", 0.35, 0.167, 0.881], ["H", "2i", 0.361, 0.899, 0.568], ["H", "2i", 0.43, 0.553, 0.791], ["H", "2i", 0.489, 0.839, 0.796], ["O", "2i", 0.1207, 0.7374, 0.0391], ["O", "2i", 0.1377, 0.6833, 0.2916], ["O", "2i", 0.2558, 0.1508, 0.9038], ["O", "2i", 0.2858, 0.5245, 0.0654], ["O", "2i", 0.412, 0.8277, 0.2301], ["N", "2i", 0.0855, 0.3461, 0.2747], ["S", "2i", 0.2506, 0.6934, 0.1416]]}}, "values": {"formation_energy_eV_per_atom": -0.441, "energy_above_hull_meV_per_atom": 201, "cohesive_energy_eV_per_atom": 4.94, "band_gap_eV": 2.76, "gap_is_direct": false, "least_direct_gap_eV": 2.77, "density_g_per_cm3": 1.75, "volume_Å3_per_atom": 9.25, "magnetic_order": "none", "covalent_groups_of_non_metals_per_formula_unit": {"C9H7NO4S": 1, "H2O": 1}, "dimensions_of_bonding": 0, "is_polar": false, "nearest_neighbours_Å": {"H–O": 0.97, "H–N": 1.03, "C–H": 1.08, "C–N": 1.33, "C–C": 1.37, "C–O": 1.38, "O–S": 1.44}, "neighbours": {"C1": "1 H at 1.08 Å, 1 N at 1.33 Å and 1 C at 1.39 Å (N–C–C 120°)", "C2, C5, C7, C8 and C9": "1 H at 1.08 Å and 2 C at 1.37 to 1.41 Å (C–C–C 119 to 121°)", "C3": "1 N at 1.36 Å and 2 C at 1.41 and 1.42 Å", "C4": "2 C at 1.37 and 1.41 Å and 1 O at 1.38 Å", "C6": "3 C (2 at 1.41 and 1 at 1.42 Å)", "H1, H3, H5, H7, H8 and H9": "1 C at 1.08 Å", "H2": "1 N at 1.03 Å, facing 1 O at 1.77 Å (N–H···O 146°)", "H4 and H6": "1 O at 0.97 Å, facing 1 O at 1.88 to 1.96 Å (O–H···O 152 to 168°)", "O1, O4 and O5": "1 S at 1.44 to 1.45 Å", "O2": "1 C at 1.38 Å and 1 S at 1.67 Å (C–O–S 117°)", "O3": "2 H at 0.97 Å (104° apart)", "N": "1 H at 1.03 Å and 2 C at 1.33 and 1.36 Å (C–N–C 123°)", "S": "4 O (1 at 1.44, 2 at 1.45 and 1 at 1.67 Å)"}, "lowest_mixture_of_other_formulas": [{"formula": "NH4HCO3", "space_group": "Pccn", "share_of_atoms": 0.4, "formation_energy_eV_per_atom": -0.965, "structure_is_from": "the Materials Project"}, {"formula": "C", "share_of_atoms": 0.32}, {"formula": "H2O", "space_group": "R-3", "share_of_atoms": 0.24, "formation_energy_eV_per_atom": -1.067, "structure_is_from": "the Materials Project"}, {"formula": "S", "share_of_atoms": 0.04}], "energy_above_that_mixture_meV_per_atom": 201}, "measured": ["Measured at an unlisted temperature: a = 7.572 Å, b = 8.475 Å, c = 8.567 Å, α = 111.60°, β = 97.05° and γ = 99.53° (Popek and Lis, Acta Crystallographica C, 1997; COD 2006762). The relaxed volume is 6.4% smaller. In the measured cell, the relaxed fractional coordinates put every atom but H within 0.20 Å of its measured place, and every H within 0.37 Å. A measured place of H is often rough, above all where it was found with X-rays, which hardly see H and put it too near the atom that it is bonded to."], "notes_on_the_results": {"notes": ["DFT reaches this structure both by itself and after a learned potential has taken the relaxation's first steps. No distortion of lower symmetry was looked for, except any that an order of spins or orbitals brings, so the crystal may be unstable against one.", "Its volume ends 6% smaller than in the measured structure from which it began. The calculation leaves out thermal and zero-point expansion.", "The strongest bonds, judged by their lengths, form separate C₉H₇O₄NS and H₂O groups, and the shortest contact between those is H–O at 1.77 Å. That joins two of one kind of part, and not parts of different kinds. Between atoms other than H it is O–N at 2.69 Å.", "No moments survive from a start with parallel spins.", "The band gap is indirect, from the zone-boundary point k = (0, 0.5, 0) to the zone-boundary point k = (0.5, −0.5, 0). The least direct gap lies at the zone-boundary point k = (0.5, −0.5, 0). Here k is in the reciprocal axes of the conventional cell."]}, "run_times": {"relaxation_and_ground_state": ["The learned potential PET-MAD, first guess at the structure, which DFT may not use (50 atoms): 47 s on 4 vCPUs (AMD EPYC).", "r²SCAN+rVV10 single point, 2 runs (50 atoms, 3×3×3 k-mesh, spin-polarised): 12 to 14 s each on 16 vCPUs (AMD EPYC).", "r²SCAN+rVV10 relaxation, 5 runs (50 atoms): from 17 s (96 k-points, 2 steps) to 31 s (3×3×3 k-mesh, 16 steps) on 16 vCPUs (AMD EPYC), summing to 1.7 min.", "r²SCAN+rVV10 single point with band energies, 2 runs (50 atoms, 3×3×3 k-mesh): 14 s (bands at 45 k-points) and 19 s (bands at 93 k-points) on 16 vCPUs (AMD EPYC).", "Together these used 47 vCPU-minutes."]}}